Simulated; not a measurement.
{"formula": "ScIrPtZn", "space_group": "Pmmm", "property": "plasma frequency and Fermi velocity", "method": {"name": "r²SCAN", "program": "The DFT code and BoltzTraP2 26.3.1", "known_error": "In our tests on 28 metals, its plasma frequencies missed the measured ones by 13% in the median and were mostly too high, most of all in the magnets Fe and FeSn, at 1.7 and 2.6 times the measured."}, "notes": ["BoltzTraP2 interpolated the bands from 504 irreducible k-points. The sums over the Fermi surface are at 300 K, without spin–orbit coupling. The plasma frequency is Drude's, unscreened. All electrons are taken to have one mean free path λ, which isn't calculated. Correlations that make electrons heavier are left out."], "values": {"plasma_frequency_eV": 4.1, "rms_fermi_velocity_1e5_m_per_s": 7.46, "resistivity_times_mean_free_path_1e-16_ohm_m2": 23.1, "lowest_plasma_frequency_eV": 3.87, "highest_plasma_frequency_eV": 4.3, "resistivity_times_mean_free_path_along_best_axis_1e-16_ohm_m2": 20.9, "resistivity_times_mean_free_path_along_worst_axis_1e-16_ohm_m2": 26.1}, "structure": {"cell": {"a": 3.556, "b": 4.098, "c": 4.175}, "sites": [["Sc", "1a", 0, 0, 0], ["Ir", "1f", 0.5, 0.5, 0], ["Pt", "1d", 0.5, 0, 0.5], ["Zn", "1g", 0, 0.5, 0.5]], "relaxed_in": "r²SCAN", "starting_structure": "a calculated one from the Alexandria database"}, "ground_state": {"method": "r²SCAN", "program": "dft", "energy_above_hull_meV_per_atom": 0, "magnetic_order": "none"}, "notes_on_the_results": {"notes": ["The plasma frequency is 4.30 eV along a, 4.13 along b and 3.87 along c, with a root mean square of 4.10. On their own k-mesh, these sums have 0.18 states per eV and atom at the Fermi level.", "The resistivity times λ is 20.9 × 10⁻¹⁶ Ω m² along a, 22.8 along b and 26.1 along c, with a harmonic mean of 23.1."]}, "run_times": {"this_property": ["r²SCAN single point with band energies, 3 runs (4 atoms, 720 k-points): from 19 s (bands at 205 k-points) to 24 s (bands at 504 k-points) on 4 vCPUs (AMD EPYC), summing to 65 s.", "BoltzTraP2, band interpolation and Boltzmann transport, 2 runs (4 atoms, 4 bands): 11 s (504 irreducible k-points) and 14 s (205 irreducible k-points) on 4 vCPUs (Intel Xeon).", "Together these used 6.0 vCPU-minutes."]}}